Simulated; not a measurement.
{"formula": "LaAgGa", "space_group": "Imm2", "property": "Bader charges", "method": {"name": "r²SCAN, with Bader's analysis of the density", "program": "our DFT code", "known_error": "In our tests on over 100 crystals, our DFT code's and VASP's mean charges of an element differed by 0.01 e in the median, and by about 0.3 e at most, in perchlorates, where our DFT code's match a calculation with all the electrons."}, "notes": ["A Bader charge is not an oxidation state: in a salt it's usually smaller, and in an alloy it also counts how the atoms share the space.", "Our own script averages the atoms' charges, and gives any maximum of the density on a bond between two like atoms of a non-metal or metalloid to those atoms.", "Electrons between the atoms, as in an electride, count as an atom's unless the density has a maximum there."], "caution": "The crystal's structure or ground state is in some doubt; see the notes after the results.", "values": {"mean_charges_e": {"La": 1.44, "Ag": -0.83, "Ga": -0.61}, "mean_basin_volumes_Å3": {"La": 23.4, "Ag": 24.7, "Ga": 22.6}}, "structure": {"cell": {"a": 4.725, "b": 7.455, "c": 8.031}, "sites": [["La", "2a", 0, 0, 0], ["La", "2b", 0, 0.5, 0.0582], ["Ag", "4d", 0, 0.2178, 0.3657], ["Ga", "4d", 0, 0.3103, 0.6982]], "relaxed_in": "r²SCAN", "starting_structure": "a calculated one, made by putting other elements into a structure from the Materials Project or the Crystallography Open Database and relaxing it with the learned potential PET-OMat"}, "ground_state": {"method": "r²SCAN", "program": "our DFT code", "energy_above_hull_meV_per_atom": 0, "magnetic_order": "none"}, "notes_on_the_results": {"notes": ["The remaining notes are on the crystal's structure and ground state.", "Learned potentials relaxed some other structures of this formula and put them higher, and DFT didn't calculate them, so one may still be lower."]}, "run_times": {"this_property": ["Our DFT code, r²SCAN single point with Bader charges (6 atoms, 648 k-points): 28 s on 4 vCPUs (AMD EPYC)."]}}